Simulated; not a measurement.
{"series": "Cr in the voids of amorphous Ti–Si–N with 43 to 50% N", "what_changes": "the share of Si", "about": "These values are gathered from the members' own records, and the series may have further members that aren't given here. A pair of members is compared in the methods that have both. The methods disagree on it if two put it in opposite orders, each by more than any stated margin, and it's otherwise too close to tell if one is within that margin. Signs are counted likewise. A percentage is null where the mean size is within the margin. Agreement between methods doesn't show that they're right.", "quantities": [{"quantity": "the mean solution energy of an extra atom that was put into a void, against its element, in eV", "methods_and_checks": ["Plane-wave PAW DFT, on paths that a learned potential proposed, in cells of 100 to 120 atoms that learned potentials quenched. The other methods are single points on them, and PBEsol's and RPBE's are scaled to their own volumes. This missed its check. It rests on three loose measurements of Cu's activation energy, with a mark of 25% on average. The last probably includes the energy of solution, and our mean top over the element is 58% under it. We found no value that we could use for amorphous Ta–N, Ta–Si–N, Ti–Si–N, W–N or a carbide. In 32 scored cases in metallic glasses the same barrier was on average 53% off, and too low in all. So these single hops' barriers and rates shouldn't be taken for those of long-range diffusion. No solution energy was checked. Sites differ, so in nitrides and carbides a case's mean solution energy has a standard error of about 0.24 eV (34% of its typical size), and its mean barrier one of 0.23 eV (18%). In other hosts those are 0.16 eV (26%) and 0.18 eV (16%)."], "members": [{"member": "amorphous TiN"}, {"member": "amorphous Ti₄₂Si₈N₅₀"}, {"member": "amorphous Ti₃₅Si₂₂N₄₃"}]}, {"quantity": "the mean barrier of the lowest single hop that was found from where it came to rest, in eV", "methods_and_checks": ["Plane-wave PAW DFT, on paths that a learned potential proposed, in cells of 100 to 120 atoms that learned potentials quenched. The other methods are single points on them, and PBEsol's and RPBE's are scaled to their own volumes. This missed its check. It rests on three loose measurements of Cu's activation energy, with a mark of 25% on average. The last probably includes the energy of solution, and our mean top over the element is 58% under it. We found no value that we could use for amorphous Ta–N, Ta–Si–N, Ti–Si–N, W–N or a carbide. In 32 scored cases in metallic glasses the same barrier was on average 53% off, and too low in all. So these single hops' barriers and rates shouldn't be taken for those of long-range diffusion. No solution energy was checked. Sites differ, so in nitrides and carbides a case's mean solution energy has a standard error of about 0.24 eV (34% of its typical size), and its mean barrier one of 0.23 eV (18%). In other hosts those are 0.16 eV (26%) and 0.18 eV (16%)."], "members": [{"member": "amorphous TiN"}, {"member": "amorphous Ti₄₂Si₈N₅₀"}, {"member": "amorphous Ti₃₅Si₂₂N₄₃"}]}, {"quantity": "the mean energy at that hop's top, against the guest's element, in eV", "methods_and_checks": ["Plane-wave PAW DFT, on paths that a learned potential proposed, in cells of 100 to 120 atoms that learned potentials quenched. The other methods are single points on them, and PBEsol's and RPBE's are scaled to their own volumes. This missed its check. It rests on three loose measurements of Cu's activation energy, with a mark of 25% on average. The last probably includes the energy of solution, and our mean top over the element is 58% under it. We found no value that we could use for amorphous Ta–N, Ta–Si–N, Ti–Si–N, W–N or a carbide. In 32 scored cases in metallic glasses the same barrier was on average 53% off, and too low in all. So these single hops' barriers and rates shouldn't be taken for those of long-range diffusion. No solution energy was checked. Sites differ, so in nitrides and carbides a case's mean solution energy has a standard error of about 0.24 eV (34% of its typical size), and its mean barrier one of 0.23 eV (18%). In other hosts those are 0.16 eV (26%) and 0.18 eV (16%)."], "members": [{"member": "amorphous TiN"}, {"member": "amorphous Ti₄₂Si₈N₅₀"}, {"member": "amorphous Ti₃₅Si₂₂N₄₃"}]}]}